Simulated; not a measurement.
{"formula": "Ba3PbO", "space_group": "Pm-3m", "property": "plasma frequency and Fermi velocity", "method": {"name": "r²SCAN+rVV10", "program": "The DFT code and BoltzTraP2 26.3.1", "known_error": "In our tests on 28 metals, its plasma frequencies missed the measured ones by 13% in the median and were mostly too high, most of all in the magnets Fe and FeSn, at 1.7 and 2.6 times the measured."}, "notes": ["BoltzTraP2 interpolated the bands from 2109 irreducible k-points. The sums over the Fermi surface are at 300 K, without spin–orbit coupling. The plasma frequency is Drude's, unscreened. All electrons are taken to have one mean free path λ, which isn't calculated. Correlations that make electrons heavier are left out."], "caution": "Some of these results are doubtful; see the notes after them.", "structure": {"cell": {"a": 5.453}, "sites": [["Ba", "3c", 0, 0.5, 0.5], ["Pb", "1a", 0, 0, 0], ["O", "1b", 0.5, 0.5, 0.5]], "relaxed_in": "r²SCAN+rVV10", "starting_structure": "a measured one from the Crystallography Open Database"}, "values": {"plasma_frequency_eV": 0.49, "rms_fermi_velocity_1e5_m_per_s": 3.92, "resistivity_times_mean_free_path_1e-16_ohm_m2": 865}, "ground_state": {"method": "r²SCAN+rVV10", "program": "dft", "energy_above_hull_meV_per_atom": 0, "magnetic_order": "none"}, "notes_on_the_results": {"notes": ["In this method it has few carriers, whose number rests on a slight overlap of the bands, so these figures are only rough.", "The remaining notes are on the crystal's structure and ground state.", "The ground state's bands, in r²SCAN+rVV10, touch or overlap only slightly, and that functional can close a real gap."]}, "run_times": {"this_property": ["r²SCAN+rVV10 single point with band energies, 3 runs (5 atoms, 7×7×7 k-mesh): from 7 s (bands at 28 k-points) to 14 s (bands at 140 k-points) on 4 vCPUs (AMD EPYC), summing to 30 s.", "r²SCAN+rVV10 single point with band energies, 8 runs (5 atoms, 7×7×7 k-mesh): from 5 s (bands at 320 k-points) to 15 s (bands at 2,109 k-points) on 16 vCPUs, summing to 62 s.", "BoltzTraP2, band interpolation and Boltzmann transport, 6 runs (5 atoms, 8 bands): from 2 s (60 irreducible k-points) to 75 s (2,109 irreducible k-points) on 4 vCPUs (AMD EPYC), summing to 1.8 min.", "Together these used 26 vCPU-minutes."]}}